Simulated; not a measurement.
{"formula": "Bi2O2Te", "space_group": "I4/mmm", "property": "relaxed structure and formation energy", "method": {"name": "r²SCAN", "program": "dft", "known_error": "On oxides and halides in our tests, it missed measured formation enthalpies by 0.07 eV per atom and volumes by 1% on average. Its competing phases and elements may have used one too. Put on one zero, their energies agreed within 0.13 meV per atom in nine of ten, but about one magnetic run in fifty ended in another state."}, "notes": ["A learned potential took the relaxation's first steps, and DFT finished it. No distortion of lower symmetry was looked for, except any that an order of spins or orbitals brings, so the crystal may be unstable against one.", "The hull is built from a list of measured and predicted phases of these elements, in the same method. Most of those were relaxed by a learned potential and then loosely by DFT, which in a few left the potential's cell as it was.", "Without spin–orbit coupling, which lowers free atoms of Tl, Pb, Bi and Po, the cohesive energy is too high.", "The formation energy is relative to rhombohedral Bi, O₂ molecules and trigonal Te.", "Our list of phases has no other structure of this formula, so none was compared.", "The relaxed crystal is itself among the listed phases, one from the Materials Project.", "Without spin–orbit coupling, the gap in r²SCAN of a compound of Pb, Bi or Po can be far wider than the real one, as it is in PbTe and Bi₂Te₃.", "With spin–orbit coupling a gap in r²SCAN is usually too narrow, so it needn't be nearer the real one than the gap without."], "caution": "Some of these results are doubtful; see the notes after them.", "structure": {"cell": {"a": 3.989, "c": 12.79}, "sites": [["Bi", "4e", 0, 0, 0.3458], ["O", "4d", 0, 0.5, 0.25], ["Te", "2a", 0, 0, 0]], "relaxed_in": "r²SCAN", "before_relaxation": {"source": "a calculated one from the Materials Project", "space_group": "I4/mmm", "cell": {"a": 3.989, "c": 12.746}, "sites": [["Bi", "4e", 0, 0, 0.3461], ["O", "4d", 0, 0.5, 0.25], ["Te", "2a", 0, 0, 0]]}}, "values": {"formation_energy_eV_per_atom": -0.953, "energy_above_hull_meV_per_atom": 0, "cohesive_energy_eV_per_atom": 3.46, "band_gap_eV": 0.13, "gap_is_direct": false, "least_direct_gap_eV": 1.42, "density_g_per_cm3": 9.43, "volume_Å3_per_atom": 20.35, "magnetic_order": "none", "formation_energy_with_spin_orbit_eV_per_atom": -0.781, "band_gap_with_spin_orbit_eV": 0.0, "states_at_fermi_level_with_spin_orbit_per_eV_per_atom": null, "dimensions_of_bonding": 3, "is_polar": false, "nearest_neighbours_Å": {"Bi–O": 2.34, "Bi–Te": 3.44}, "neighbours": {"Bi": "4 O at 2.34 Å and 4 Te at 3.44 Å [BiO₄Te₄ square antiprism]", "O": "4 Bi at 2.34 Å", "Te": "8 Bi at 3.44 Å"}, "shortest_distances_of_other_pairs_Å": {"Bi–Bi": 3.74}, "lowest_mixture_of_other_formulas": [{"formula": "Bi2O3", "space_group": "P2_1/c", "share_of_atoms": 0.667, "formation_energy_eV_per_atom": -1.284, "structure_is_from": "the Materials Project"}, {"formula": "Bi2Te3", "space_group": "R-3m", "share_of_atoms": 0.333, "formation_energy_eV_per_atom": -0.271, "structure_is_from": "the Materials Project"}], "energy_above_that_mixture_meV_per_atom": -7}, "notes_on_the_results": {"notes": ["The values with spin–orbit coupling rest on a further run, with no atom moved. All the others leave it out. In our tests on four compounds of Pb, formation energies lay 0.12 eV per atom below measured enthalpies on average without the coupling, and 0.03 below with it. Its states at the Fermi level have no value with spin–orbit coupling, since the mesh of k-points doesn't resolve so few.", "With a gap as narrow as this crystal's, r²SCAN can put the wrong valley lowest, as it does in Ge.", "Through its 4 O and 4 Te, Bi shares faces with 5 Bi, edges with 8 Bi, and corners with 8 Bi.", "No moments survive from a start with parallel spins.", "The band gap is indirect, from a point near k = (0.52, 0, 0) to the zone-boundary point k = (0.5, 0.5, 0). The least direct gap lies at Γ. Here k is in the reciprocal axes of the conventional cell.", "With spin–orbit coupling it has no gap, as the valence and conduction bands overlap by at least 0.07 eV."]}, "run_times": {"relaxation_and_ground_state": ["r²SCAN single point, 4 runs (5 atoms): from 3 s (147 k-points) to 6 s (100 k-points, spin-polarised) on 4 vCPUs (AMD EPYC), summing to 18 s.", "r²SCAN relaxation, 2 runs (5 atoms, 5 steps): 7 s (200 k-points) and 9 s (400 k-points) on 4 vCPUs (AMD EPYC).", "r²SCAN single point with band energies, 2 runs (5 atoms, 243 k-points): 6 s (bands at 27 k-points) and 8 s (bands at 128 k-points) on 4 vCPUs (AMD EPYC).", "r²SCAN+SOC single point with band energies (5 atoms, 147 k-points, bands at 9 k-points): 8 s on 4 vCPUs (AMD EPYC).", "r²SCAN+SOC single point with density of states (5 atoms, 243 k-points, 1,944-point k-mesh for the density of states): 19 s on 16 vCPUs (Intel Xeon).", "Together these used 8.8 vCPU-minutes."]}}